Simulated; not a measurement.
{"formula": "La5MgZn6", "space_group": "Immm", "property": "magnetic moments under pressure", "method": {"name": "r²SCAN, from cells of slightly less and more volume with the shape and atoms relaxed, at 0 K", "program": "dft", "known_error": "In our tests of r²SCAN on three strongly magnetic metals, the net moment's fall with pressure was within 12% of the measured one in two of them, but three times too small in YFe₂, and in 29 crystals whose d ln m/d ln V was 1 or more, another meta-GGA found no magnetic order in half, and typically differed by a factor of two in the rest."}, "caution": "Some of these results are doubtful; see the notes after them.", "structure": {"cell": {"a": 5.11, "b": 7.463, "c": 15.712}, "sites": [["La", "2a", 0, 0, 0], ["La", "4i", 0, 0, 0.3333], ["La", "4j", 0.5, 0, 0.1724], ["Mg", "2d", 0.5, 0, 0.5], ["Zn", "4h", 0, 0.231, 0.5], ["Zn", "8l", 0, 0.2669, 0.1518]], "relaxed_in": "r²SCAN", "starting_structure": "a guess, made by putting other elements into a known structure and scaling its cell"}, "values": {"log_moment_slope_with_log_volume": null, "hydrostatic_bulk_modulus_GPa": 44.5}, "ground_state": {"method": "r²SCAN", "program": "dft", "energy_above_hull_meV_per_atom": 45, "magnetic_order": "ferromagnetic", "kind_of_order_is_decided_in_this_method": false}, "notes_on_the_results": {"notes": ["With 2% less and more volume (steps of 0.02 in ln V), and the shape and atoms relaxed, in the same magnetic order, the pressure changes by +0.92 and −0.86 GPa, which is a bulk modulus of 44.5 GPa. Each 1% of volume changes a by 0.38%, b by 0.23% and c by 0.39%.", "The integral of the spin density's size, which is 0.06 μB per atom, changes by −4.70% when squeezed and by +1.21% when stretched. Those make no single slope, as where the spin state changes. The squeezed side alone gives a d ln m/d ln V of 2.35 and the stretched side 0.61, and neither counts as a result.", "The remaining notes are on the crystal's structure and ground state.", "The magnetic order is undecided, since the lowest states are too close to rank with confidence. DFT often gives a metal weak moments that the real one lacks, so this one's may not be real."]}, "run_times": {"this_property": ["r²SCAN relaxation in a fixed cell, 8 runs (12 atoms, 320 k-points, spin-polarised): from 61 s to 2.8 min (both of those: 4 steps) on 16 vCPUs, summing to 15 min."]}}